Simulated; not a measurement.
{"formula": "Rh4Cu3Sb", "space_group": "I4/mmm", "property": "Bader charges", "method": {"name": "r²SCAN, with Bader's analysis of the density", "program": "our DFT code", "known_error": "In our tests on over 100 crystals, our DFT code's and VASP's mean charges of an element differed by 0.01 e in the median, and by about 0.3 e at most, in perchlorates, where our DFT code's match a calculation with all the electrons."}, "notes": ["Sites are numbered by element in the order of the structure's list, and are given only where an element's atoms differ by 0.05 e or more.", "A Bader charge is not an oxidation state: in a salt it's usually smaller, and in an alloy it also counts how the atoms share the space.", "Our own script averages the atoms' charges, and gives any maximum of the density on a bond between two like atoms of a non-metal or metalloid to those atoms.", "Electrons between the atoms, as in an electride, count as an atom's unless the density has a maximum there.", "The values leave out spin–orbit coupling."], "structure": {"cell": {"a": 4.315, "c": 11.728}, "sites": [["Rh", "8g", 0, 0.5, 0.1279], ["Cu", "2a", 0, 0, 0], ["Cu", "4e", 0, 0, 0.2438], ["Sb", "2b", 0, 0, 0.5]], "relaxed_in": "r²SCAN", "starting_structure": "a calculated one from the Alexandria database"}, "values": {"mean_charges_e": {"Rh": -0.35, "Cu": 0.22, "Sb": 0.74}, "charges_of_unlike_sites_e": {"Cu1": 0.26, "Cu2": 0.2}, "mean_basin_volumes_Å3": {"Rh": 15.6, "Cu": 10.7, "Sb": 14.8}}, "ground_state": {"method": "r²SCAN", "program": "our DFT code", "energy_above_hull_meV_per_atom": 39, "magnetic_order": "none"}, "run_times": {"this_property": ["Our DFT code, r²SCAN single point with Bader charges (8 atoms, 864 k-points): 27 s on 4 vCPUs (AMD EPYC)."]}}